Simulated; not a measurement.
{"film": "amorphous In–Zn oxide (In:Zn = 1:5)", "defect": "one added H", "method": "Plane-wave PAW DFT in VASP 6.6.1, with the potentials In_d, Ga_d_GW, Zn, O and H, at 450 eV, in a periodic amorphous cell of about 72 metal atoms, made self-consistent at the one k-point (¼, ¼, ¼). Each run begins with a rough one in PBEsol, which in a charged cell gives a BRMIX warning, as it starts from neutral atoms. Every run is a single point at a structure that r²SCAN relaxed in our DFT code, in a cell that a learned potential had quenched. A defect's structure is a minimum from a search about one site. It needn't be the lowest there, nor its charge the stable one. The cell has one defect for about 100 O, and a uniform background cancels any charge. Its O are matched to the perfect film's by the least movement, which also names any vacant site, and a distance from the defect is from the nearest of that site and its H. r²SCAN and LAK are meta-GGAs, and HSE06 is a screened hybrid. A quadrupole coupling, as NMR sees it, is C_Q = eQV_zz/h, where V_zz is the largest principal value in size of the electric field gradient at the nucleus, with the atoms at rest and no spin. η is that tensor's asymmetry, from 0 to 1, and near 1 the sign of C_Q means little. Q is 2.85783 for ²H, −25.58 for ¹⁷O, 772 for ¹¹⁵In, 107 for ⁷¹Ga and 122 for ⁶⁷Zn, in mb (Pyykkö, Mol. Phys. 116, 1328, 2018), the last good to 8%. The cores are frozen, so their polarisation is left out. The atoms described are any H, any hydroxyl's O, the nearest metal to any H on metal and, where electrons are trapped, the nearby metal or pair of metals whose spheres gain most s electrons in r²SCAN. Beside an H, those must also match the metals that hold the electrons in our DFT code. If that leaves no O or no metal, the most changed one is added, which is that within 4 Å whose 1s level the defect moves most, up or down. In, Ga and Zn count as bonded to O within 2.65, 2.35 and 2.5 Å, and to H within 2.45, 2.2 and 2.25, and H to O within 1.3.", "film's_making": "The film is modelled by 6 cubic, periodic and stoichiometric cells of 150 atoms, with no surface and no hydrogen of their own. A learned potential cooled each from a melt, at 30 K/ps from 1,900 to 700 K, at no pressure. Most compositions were cooled more slowly, but those like this one then tend to crystallise. 2 more of this film's cells were dropped for beginning to crystallise. r²SCAN relaxed the cells to zero pressure, though a cube keeps a shear stress of about 1 GPa, and aged them: it put a vacancy (neutral, and +2) or a proton at each O, or a hydride beside each metal atom, relaxed, undid that and relaxed again, and kept any form that was over 0.04 eV lower with no O–O or metal–metal bond. A wider search can still find lower ones. A sputtered or ALD film isn't made so, and its structure may differ.", "known_errors": "Against PySCF's r²SCAN with all electrons in 11 small molecules, the gradients at In, Ga and Zn were on average 10 to 12% too small with the usual potentials, and 2 to 4% with semicore ones, which free the next s and p shells. With either they were about 4% too small at O, and 3% too large at H. In four cells of amorphous InGaZnO₄, semicore potentials raised In's by 10%, Ga's by 9% and Zn's by 4%. No value here is corrected for that. In five defects' cells with the usual potentials, a cutoff of 600 eV or four k-points moved an element's in r²SCAN by under 1% on average. No larger cell was tried, and no second code has repeated a film.", "lab_check": "Against seven measured couplings of Zn, Ga and O in crystalline oxides and hydroxides, r²SCAN's median miss was 20%, which misses our bar of 15%, LAK's 20% and HSE06's 18%. r²SCAN's were 20 to 26% too small at three Ga, 43% at the one Zn, and up to 17% too large at three O. With semicore potentials, which we tried afterwards, its median miss was 18%. We found none at In or H, or in a film.", "series": "Quadrupole couplings: added H atoms in amorphous In–Zn oxide (In:Zn = 1:5)", "cell": {"name": "cell 4, site 79", "atoms_with_no_defect": "In12 Zn60 O78", "side_Å": 12.29, "film's_density_g/cm³": 5.92}, "charge": "−1", "hydrogen_is": "a hydroxyl", "atoms_within_4_Å_of_the_defect_or_described_below,_by_their_numbers_in_this_cell,_xyz_in_Å": "H 150: 0.00 0.00 0.00; O 79: -0.75 -0.09 0.62; O 91: 1.34 -0.40 -1.34; Zn 60: 1.78 -1.63 0.11; Zn 61: -2.18 -1.20 -0.54; Zn 36: -2.04 1.60 0.77; Zn 16: -1.00 -1.53 2.07; In 4: 1.42 1.59 1.77; Zn 48: 0.02 -1.32 -2.56; Zn 27: -1.48 1.30 -2.33; O 116: -2.78 0.47 -1.23; O 130: 1.26 2.80 -0.08; In 0: 1.90 1.82 -1.78; O 109: 1.50 -1.79 2.22; O 106: -1.26 -2.53 -1.64; O 105: -0.72 2.38 2.19; O 110: -2.95 -1.67 1.14; O 120: 0.17 2.18 -2.91; O 134: -1.90 3.06 -0.52; Zn 58: 3.68 0.47 0.70; O 87: 1.35 -3.54 -0.12; O 98: -0.87 -0.15 -3.72; Zn 25: -0.73 -3.79 -0.21; O 85: -0.85 -3.40 1.68; O 118: -1.67 -0.37 3.51; Zn 38: 2.84 -0.98 -2.63", "about_this_form": ["In r²SCAN this form's highest filled level lies over the conduction edge or within 0.3 eV of it, so in a larger cell the band may take its electrons.", "Its H is bonded as at charge +1, and metals nearby trap the two further electrons. Except in Ga-rich films with no In, such forms nearly always lie over their site's form at +1 in HSE06, even with the Fermi level at the conduction edge.", "The film doesn't go back once this defect is undone, so its changes include a lasting rearrangement."], "nuclei": [{"nucleus": "²H of atom 150", "is": "a hydroxyl's H", "neighbours_(and_how_many_O_each_metal_has)": "nearest O at 0.976 and 1.94 Å; its O has Zn at 2.06 Å (4 O), Zn at 2.14 Å (5 O), Zn at 2.15 Å (4 O)", "C_Q_MHz": {"r²SCAN": 0.259, "LAK": 0.258, "HSE06": 0.26}, "η": {"r²SCAN": 0.03, "LAK": 0.03, "HSE06": 0.03}}, {"nucleus": "¹⁷O of atom 79", "is": "a hydroxyl's O", "neighbours_(and_how_many_O_each_metal_has)": "Zn at 2.06 Å (4 O), Zn at 2.14 Å (5 O), Zn at 2.15 Å (4 O); H at 0.976 Å", "from_the_defect_Å": 0.98, "in_the_perfect_film": "Zn at 2.01 Å (4 O), Zn at 2.07 Å (4 O), Zn at 2.10 Å (5 O), In at 2.13 Å (5 O)", "moved_from_there_Å": 0.69, "in_the_perfect_film_in_r²SCAN": {"C_Q_MHz": -3.51, "η": 0.38}, "C_Q_MHz": {"r²SCAN": -6.01, "LAK": -6.28, "HSE06": -6.06}, "η": {"r²SCAN": 0.45, "LAK": 0.43, "HSE06": 0.46}}, {"nucleus": "¹¹⁵In of atom 4", "is": "a metal with a share of the trapped electrons", "neighbours": "O at 2.17, 2.17, 2.22 and 2.32 Å; nearest metal Zn at 2.74 Å", "from_the_defect_Å": 2.77, "in_the_perfect_film": "O at 2.13, 2.14, 2.14, 2.18 and 2.18 Å; nearest metal Zn at 2.95 Å", "moved_from_there_Å": 0.78, "s_electrons_gained_in_r²SCAN": 0.13, "in_the_perfect_film_in_r²SCAN": {"C_Q_MHz": 158, "η": 0.59}, "C_Q_MHz": {"r²SCAN": 139, "LAK": 149, "HSE06": 153}, "η": {"r²SCAN": 0.81, "LAK": 0.72, "HSE06": 0.74}}, {"nucleus": "⁶⁷Zn of atom 58", "is": "a metal with a share of the trapped electrons", "neighbours": "O at 1.99, 2.02 and 2.05 Å; nearest metal In at 2.74 Å", "from_the_defect_Å": 3.77, "in_the_perfect_film": "O at 1.91, 1.97, 2.00 and 2.02 Å; nearest metal Zn at 2.74 Å", "moved_from_there_Å": 0.2, "s_electrons_gained_in_r²SCAN": 0.05, "in_the_perfect_film_in_r²SCAN": {"C_Q_MHz": -20.4, "η": 0.32}, "C_Q_MHz": {"r²SCAN": 13.4, "LAK": 14.1, "HSE06": 14.0}, "η": {"r²SCAN": 0.19, "LAK": 0.1, "HSE06": 0.09}}], "other_atoms_within_4_Å": {"columns": "the atom (and its neighbours), its distance from the defect in Å, C_Q in MHz in the perfect film in r²SCAN, the same here in r²SCAN, LAK and HSE06, and η here in r²SCAN", "rows": ["O 91 (InZn3) 1.94 -2.29 -1.65 -1.59 -1.74 0.11", "Zn 60 (4 O, was 5 O) 2.42 15.2 19.6 20.0 20.0 0.57", "Zn 61 (4 O) 2.54 16.3 32.7 33.5 33.3 0.20", "Zn 36 (5 O, was 4 O) 2.71 29.4 11.3 11.7 11.6 0.83", "Zn 16 (4 O) 2.76 20.4 -25.7 -26.2 -26.8 0.35", "Zn 48 (4 O) 2.88 16.7 17.8 18.1 18.3 0.61", "Zn 27 (4 O) 3.05 -25.2 -27.6 -27.9 -29.1 0.09", "O 116 (Zn4) 3.07 -1.95 -2.58 -2.48 -2.67 0.66", "O 130 (In3Zn) 3.08 2.66 -2.25 -2.13 -2.53 0.50", "In 0 (5 O) 3.17 -153 -217 -215 -230 0.52", "O 109 (Zn4) 3.22 -2.15 2.64 2.59 2.75 0.73", "O 106 (Zn4) 3.27 3.30 2.56 2.35 2.66 0.80", "O 105 (In2Zn2) 3.31 2.48 1.75 1.56 1.88 0.84", "O 110 (Zn4) 3.58 3.78 3.76 3.56 3.90 0.48", "O 120 (InZn3) 3.64 3.15 3.41 3.28 3.51 0.73", "O 134 (InZn2) 3.64 -3.23 -3.21 -3.05 -3.42 0.97", "O 87 (Zn4) 3.79 -1.43 1.35 1.28 1.39 0.65", "O 98 (Zn4) 3.83 3.12 3.17 3.02 3.22 0.59", "Zn 25 (4 O) 3.86 15.2 18.9 19.3 19.4 0.34", "O 85 (Zn4) 3.89 2.51 2.80 2.75 2.80 0.07", "O 118 (In2Zn2) 3.91 2.90 2.23 2.14 2.31 0.40", "Zn 38 (4 O) 3.99 20.6 24.6 25.0 25.1 0.45"]}, "run_times": ["r²SCAN ground state, with core levels and field gradients, in VASP, 2 runs (150 to 151 atoms): 342 to 481 s each on 16 vCPUs (AMD EPYC, Intel Xeon).", "LAK ground state, with core levels and field gradients, in VASP (151 atoms): 606 s on 16 vCPUs (AMD EPYC).", "HSE06 ground state, with core levels and field gradients, in VASP (151 atoms): 2,084 s on 16 vCPUs (AMD EPYC)."]}